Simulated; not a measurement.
{"formula": "CaAl2Si2O7(OH)2·H2O", "space_group": "Cmcm", "property": "orbital make-up of the electronic states", "method": {"name": "r²SCAN, with Löwdin's projections of the states", "program": "our DFT code", "known_error": "In our tests on 61 crystals, our DFT code and VASP agreed within 0.05 eV on a centre and 1 point on a share nine times in ten, but another choice of orbitals often changes a share by 10 to 60% of itself, and typically moves a centre by 0.1 eV, or by 0.3 for an early metal's d and 0.7 for a metal's p."}, "notes": ["Our DFT code projects the states on free atoms' orbitals, made orthogonal by Löwdin's method, and our own script averages over energy, so counts and shares are approximate.", "A shell's centre is the mean energy of the middle 80% of its filled states, over all its element's atoms, and its marks are the means around their 10% and 90% points. Its count includes its share of the bonds, so a formally empty shell has one too.", "What a shell has below the lowest energy that is counted, as in the 2s bands of N, O and F, is left out, so its count can be short.", "Energies are from the valence-band top, and states are counted down to −12 eV. A shell may have gaps between its marks, so its centre is a mean and needn't be a level. Weight in a distant band can pull a mark far out, and the centre too.", "The shares of the highest filled and the lowest empty state are means over any states that are degenerate with them. Those within 0.3 eV can differ, since a flatter band nearby can outweigh that state.", "The empty d shell of Ca is projected on for the shares, and not for the counts.", "The d shell of Ca is wide enough to take in part of the neighbours' states, so its weight in the filled states can be too high.", "The remaining notes are on the crystal's structure and ground state.", "The gap in r²SCAN is typically 20 to 30% too narrow, by our tests."], "caution": "Some of these results are doubtful; see the notes after them.", "values": {"filled_shells": {"Al 3p": {"electrons_per_atom": 0.7, "centre_eV": -4.14, "lower_mark_eV": -7.0, "upper_mark_eV": -2.1}, "H 1s": {"electrons_per_atom": 0.3, "centre_eV": -6.63, "lower_mark_eV": -7.7, "upper_mark_eV": -3.6}, "Si 3p": {"electrons_per_atom": 0.9, "centre_eV": -4.25, "lower_mark_eV": -6.5, "upper_mark_eV": -1.9}, "O 2p": {"electrons_per_atom": 5.2, "centre_eV": -2.73, "lower_mark_eV": -6.4, "upper_mark_eV": -0.6}}, "shares_within_0.3_eV_of_the_valence_band_top_percent": {"O 2p": 97, "Ca 3d": 1, "the rest": 1}, "shares_within_0.3_eV_of_the_conduction_band_bottom_percent": {"H 1s": 10, "Ca 3d": 7, "O 2p": 4, "Al 3p": 1, "Si 3p": 1, "the rest": 78}, "shares_of_the_highest_filled_state_percent": {"O 2p": 98, "the rest": 1}, "shares_of_the_lowest_empty_state_percent": {"H 1s": 10, "Ca 3d": 5, "O 2p": 2, "the rest": 83}}, "structure": {"cell": {"a": 5.823, "b": 8.824, "c": 13.136}, "sites": [["Ca", "4c", 0, 0.1656, 0.25], ["Al", "8d", 0.25, 0.25, 0], ["H", "8f", 0, 0.0348, 0.5644], ["H", "8f", 0, 0.1645, 0.6882], ["Si", "8f", 0, 0.4826, 0.6327], ["O", "4c", 0, 0.4502, 0.25], ["O", "4c", 0, 0.8962, 0.25], ["O", "8f", 0, 0.1427, 0.552], ["O", "8f", 0, 0.3602, 0.0652], ["O", "16h", 0.2293, 0.3819, 0.6153]], "relaxed_in": "r²SCAN", "starting_structure": "a measured one from the Crystallography Open Database"}, "ground_state": {"method": "r²SCAN", "program": "our DFT code", "energy_above_hull_meV_per_atom": 0, "magnetic_order": "none"}, "notes_on_the_results": {"notes": ["The rest of the states lies in shells that aren't named, such as most elements' outer s, or in no orbital, as between the atoms. At the conduction-band bottom it is so large that the named shells are a poor description. Most metals' empty p shells aren't projected on, so their neighbours' counts and shares take in part of that weight."]}, "run_times": {"this_property": ["Our DFT code, r²SCAN single point with density of states, 2 runs (38 atoms, 75 k-points, 720-point k-mesh for the density of states): 35 to 45 s each on 16 vCPUs (AMD EPYC).", "Of these, the runs added for the analysis of the shells (methods run: r²SCAN) used 9.3 vCPU-minutes.", "Of these, the runs added for the analysis of the band edges (methods run: r²SCAN) used 12 vCPU-minutes.", "A calculation may also rest on runs that weren't added for it."]}}